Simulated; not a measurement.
{"property": "hyperfine couplings of a paramagnetic defect, as ESR and ENDOR would see them", "host": "rutile TiO₂", "formula": "TiO2", "defect": "Pd on a site of Ti", "symbol": "Pd_Ti", "charge": 2, "spin_S": "1", "method": "Every coupling is calculated by DFT, and not measured, in the plane-wave PAW program VASP 6.6.1 (a patched build), with the tensors as in Szász, Hornos, Marsman and Gali (Phys. Rev. B 88, 075202). Each is under its method's name: the screened hybrid HSE06; DD-PBE0, an unscreened hybrid with a share of 1/ε∞ = 0.143 of exact exchange (with ε∞ from r²SCAN in our DFT code); the meta-GGA r²SCAN; or the GGA PBEsol. With less exact exchange a trapped carrier tends to spread further. The cell has 144 sites, on r²SCAN's lattice from our DFT code, with the Γ point alone, a cutoff of 400 eV and the PAW files O, Pd_sv_GW and Ti_sv. The starting structure and the spin came from an earlier search over sites, shapes and spins, in r²SCAN and HSE06 in our DFT code. HSE06 relaxed it at that spin, aiming at forces under 0.05 eV/Å. Each method was then made self-consistent at that one structure and spin, from HSE06's orbitals. The contact term includes VASP's perturbative term for the core's polarisation at O, Pd and Ti, which VASP finds with a GGA's potential in every method. No quadrupole coupling is given for Pd, as the field gradient there depends too much on the PAW file or on spin–orbit coupling. No zero-field splitting is given, since this method can't give one for spins on heavier atoms or on separate anions. The calculation is scalar-relativistic, with no spin–orbit coupling, and so has no g shift and no orbital term. It has no vibrations either. Nuclear spins, moments and abundances are from EasySpin's table, after Stone (IAEA INDC(NDS)-0658 and 0650).", "lab_check": "For transition-metal guests' own nuclei, the method missed its check against 28 measured couplings: HSE06's median error in a coupling's size was 39%, with 8 within 30%. DD-PBE0's was 39%, r²SCAN's 51% and PBEsol's 48%. Even the 16 d³ and d⁵ ions of V to Fe, which have little orbital moment, were all too small in size in HSE06, by 30 to 57%. The 5 d⁷ and d⁸ ions of Co, Ni and Cu, whose orbital term is left out, were all too large, by 15 to 216%. For nuclei other than transition-metal guests' own, the method passed its check against 73 measured couplings of 45 centres: HSE06's median error in a coupling's size was 7%, with 65 within 30%. DD-PBE0's was 7%, r²SCAN's 10% and PBEsol's 19%. HSE06's median error in 16 measured quadrupole couplings' sizes was 8%, and 58 of 71 centres had the point group of their source's model. Signs weren't checked, and many of the measured values were read from abstracts or from others' tables. Another 8 measured centres have no finished calculation.", "known_error": "In tests in HSE06 on a few centres, the largest coupling of the atom with the most spin changed by up to 7% in a cell twice as large (5 centres, in SiC, AlN, Si₃N₄ and HfO₂), by up to 3% with a higher cutoff and finer grids (9 centres), and by under 1% when relaxed further (10). In the first two of those tests, weaker couplings changed by up to 11% and 6%. All of those were at the Γ point. For five more centres in smaller cells of InGaZnO₄, In₂O₃ and ZnO, three of them at a mean-value point, the higher cutoff and finer grids changed none by over 4%. In narrower gaps the spin reaches further, and the errors are larger: for Se⁺ in Si, in PBEsol, 512 sites on a mesh changed the nearest Si's coupling by about 20%, and a weaker one by over a factor of two. Each PAW file was tested on a few small radicals or free ions, against all-electron X2C in PySCF in the same functional, with the coupling's operator by our own code. Each isotope below has VASP's error in a for the worst test with s-like spin, and for the worst with pure p or d spin, whose a comes from polarisation alone, where there was such a test. Those errors are percentages of the all-electron HSE06 value, and a positive one lies on the side away from zero. With p or d spin, much of r²SCAN's and PBEsol's difference from HSE06 in a is this error in the core's treatment, so b and the atoms' spins compare the functionals more fairly. The field gradients weren't tested in that way. Quadrupole couplings of B, Zn, Ga, Ge and In may be somewhat off. Searching 47 defects again, with three times the random moves, found a state that was over 0.1 eV lower at 5 of their 154 stable charges (3%), all in oxides.", "definitions": "Couplings are for H = S·A·I, with the state's whole spin S, and include the sign of the isotope's magnetic moment. The isotropic part a is the contact term. The axial part b is half of the dipolar principal value of largest size, so an axial tensor has a + 2b along its axis and a − b across it. At g = 2, 28.0 MHz splits a line by 1 mT. Vzz is the electric field gradient's principal value of largest size, and η is |Vxx − Vyy|/|Vzz|. In the methods other than HSE06, b and Vzz are from the principal values whose axes lie nearest to HSE06's. An atom's spin is the net spin, in electrons, of all the space that is nearer to it than to any other atom, so a vacancy's is shared among its neighbours. The parts by angular momentum are those within its PAW sphere, which misses much of a diffuse orbital and can take in some of a neighbour's. Places are in Å from the defect's middle. They and the axes are in the Cartesian frame of the primitive cell below. A small v is a vacancy.", "notes": ["The search met a lower state, at this charge or another, in which the host had rearranged further or another defect had formed. That state wasn't taken as a start.", "Spin lies in the d shell of Pd. Except in high-spin d⁵ and octahedral d³, the missing orbital term can change its couplings by up to a factor of three, or even their sign."], "structure_in_HSE06": {"in_words": "One Pd lies on a 6-fold site of Ti, with 6 O at 1.94 to 1.97 Å.", "atoms_as_element_x_y_z_spin": ["Pd 0.00 0.00 0.00 0.13", "O -0.89 0.89 -1.48 0.83", "O 0.90 -0.89 -1.48 0.83", "O -0.89 0.90 1.49 -0.01", "O 0.90 -0.89 1.49 -0.01", "O -1.39 -1.39 0.00 0.00", "O 1.39 1.39 0.00 0.00"]}, "spin_on_all_atoms_by_element": {"HSE06": {"O": 1.97, "Pd": 0.13, "Ti": -0.1}, "DD-PBE0": {"O": 1.92, "Pd": 0.19, "Ti": -0.12}, "r²SCAN": {"O": 1.92, "Pd": 0.22, "Ti": -0.14}, "PBEsol": {"O": 1.87, "Pd": 0.26, "Ti": -0.13}}, "isotopes": {"¹⁰⁵Pd": {"I": "5/2", "γ/2π_MHz/T": -1.959, "Q_barn": 0.66, "natural_abundance_percent": 22.33, "tests_on_radicals": {"with pure d spin": {"all_electron_a_in_HSE06_MHz": 134, "VASP's_error_percent": {"HSE06": 2, "r²SCAN": 11, "PBEsol": 0}}}}, "¹⁷O": {"I": "5/2", "γ/2π_MHz/T": -5.774, "Q_barn": -0.0256, "natural_abundance_percent": 0.038, "tests_on_radicals": {"with s-like spin": {"all_electron_a_in_HSE06_MHz": -275, "VASP's_error_percent": {"HSE06": 3, "r²SCAN": 15, "PBEsol": 6}}, "with pure p spin": {"all_electron_a_in_HSE06_MHz": -58.8, "VASP's_error_percent": {"HSE06": 5, "r²SCAN": 69, "PBEsol": 19}}, "VASP's_error_in_b_in_HSE06_percent": 2}}, "⁴⁷Ti": {"I": "5/2", "γ/2π_MHz/T": -2.404, "Q_barn": 0.302, "natural_abundance_percent": 7.44, "tests_on_radicals": {"with pure d spin": {"all_electron_a_in_HSE06_MHz": 54.8, "VASP's_error_percent": {"HSE06": 21, "r²SCAN": -7}}, "with s-like spin": {"all_electron_a_in_HSE06_MHz": -40.1, "VASP's_error_percent": {"HSE06": -18, "r²SCAN": 28, "PBEsol": -20}}, "VASP's_error_in_b_in_HSE06_percent": 6}}}, "about_the_shells": "No symmetry was imposed on the runs. The approximate point group has those of the crystal's operations that keep the nearby atoms within 0.07 Å (0.2 Å in a flexible network, if its bonds match), and the main spins and their couplings within 15%, in HSE06 or on a mesh if one was run. Spins and tensors are averaged over it, since the supercell and its k-point often have less symmetry than the defect. Where they split like nuclei by more than that, the group found is too low. A shell is the nuclei of one element that lie about as far from the defect's middle and whose principal values match within about 5% of the largest, by symmetry or by chance. Its values are their mean, and its place, neighbours and axis are those of one of them. Only the defect's own atoms, those with the most spin and the most strongly coupled are given, and none that lies nearly as close to the defect's image in the next cell. The values are for one frozen structure, whose spin can be gathered on fewer atoms than ESR finds. A real centre that hops or tunnels between like distortions shows their average, and one on another of the host's sites may differ.", "approximate_point_group": "Cs", "shells": [{"nucleus": "¹⁰⁵Pd", "count": 1, "role": "the defect's own", "place_Å": "0.00 0.00 0.00", "from_the_nearest_atom_with_the_most_spin_Å": 1.94, "neighbours": "6 O at 1.94 to 1.97 Å", "spin_on_each_atom": {"HSE06": 0.131, "DD-PBE0": 0.194, "r²SCAN": 0.218, "PBEsol": 0.256}, "spin_in_its_sphere_in_HSE06": {"s": -0.002, "p": -0.005, "d": 0.136, "f": 0.001}, "isotropic_a_MHz": {"HSE06": 20.3, "DD-PBE0": 19.7, "r²SCAN": 18.1, "PBEsol": 15.7}, "core's_part_of_a_in_HSE06_MHz": 3.02, "axial_b_MHz": {"HSE06": -2.96, "DD-PBE0": -3.93, "r²SCAN": -4.17, "PBEsol": -4.84}, "principal_values_in_HSE06_MHz": [24.7, 21.9, 14.4], "axis_of_b_in_HSE06": "0.71 0.71 -0.01"}, {"nucleus": "¹⁷O", "count": 2, "role": "the one with the most spin in HSE06", "place_Å": "-0.89 0.89 -1.48", "neighbours": "1 Pd at 1.94 Å and 2 Ti at 2.14 to 2.18 Å", "spin_on_each_atom": {"HSE06": 0.831, "DD-PBE0": 0.718, "r²SCAN": 0.655, "PBEsol": 0.487}, "spin_in_its_sphere_in_HSE06": {"s": 0.013, "p": 0.684}, "isotropic_a_MHz": {"HSE06": -27.5, "DD-PBE0": -19.5, "r²SCAN": -40.1, "PBEsol": -9.32}, "core's_part_of_a_in_HSE06_MHz": 55.3, "axial_b_MHz": {"HSE06": -61.8, "DD-PBE0": -54.1, "r²SCAN": -49.6, "PBEsol": -35.9}, "principal_values_in_HSE06_MHz": [-151, 37.0, 31.7], "axis_of_b_in_HSE06": "0.70 0.71 0.01", "quadrupole_coupling_eQVzz/h_MHz": {"HSE06": -10.9, "DD-PBE0": -8.34, "r²SCAN": -6.82, "PBEsol": -2.71}, "η_in_HSE06": 0.82}, {"nucleus": "¹⁷O", "count": 1, "place_Å": "-1.35 -1.35 -2.90", "from_the_nearest_atom_with_the_most_spin_Å": 2.69, "neighbours": "3 Ti at 1.93 to 2.10 Å", "spin_on_each_atom": {"HSE06": 0.071, "DD-PBE0": 0.085, "r²SCAN": 0.087, "PBEsol": 0.085}, "spin_in_its_sphere_in_HSE06": {"s": 0.002, "p": 0.064}, "isotropic_a_MHz": {"HSE06": -6.69, "DD-PBE0": -5.74, "r²SCAN": -8.28, "PBEsol": -4.64}, "core's_part_of_a_in_HSE06_MHz": 5.29, "axial_b_MHz": {"HSE06": 3.27, "DD-PBE0": 3.76, "r²SCAN": 3.82, "PBEsol": 3.51}, "principal_values_in_HSE06_MHz": [-10.4, -9.54, -0.15], "axis_of_b_in_HSE06": "-0.47 -0.47 0.75", "quadrupole_coupling_eQVzz/h_MHz": {"HSE06": -1.89, "DD-PBE0": -1.73, "r²SCAN": -1.6, "PBEsol": -1.49}, "η_in_HSE06": 0.84}, {"nucleus": "¹⁷O", "count": 1, "place_Å": "1.36 1.36 -2.90", "from_the_nearest_atom_with_the_most_spin_Å": 2.7, "neighbours": "3 Ti at 1.91 to 2.10 Å", "spin_on_each_atom": {"HSE06": 0.066, "DD-PBE0": 0.079, "r²SCAN": 0.081, "PBEsol": 0.079}, "spin_in_its_sphere_in_HSE06": {"s": 0.002, "p": 0.06}, "isotropic_a_MHz": {"HSE06": -6.54, "DD-PBE0": -5.66, "r²SCAN": -8.04, "PBEsol": -4.71}, "core's_part_of_a_in_HSE06_MHz": 4.94, "axial_b_MHz": {"HSE06": 3.06, "DD-PBE0": 3.49, "r²SCAN": 3.56, "PBEsol": 3.27}, "principal_values_in_HSE06_MHz": [-10.4, -8.86, -0.42], "axis_of_b_in_HSE06": "0.46 0.46 0.76", "quadrupole_coupling_eQVzz/h_MHz": {"HSE06": -1.91, "DD-PBE0": -1.76, "r²SCAN": -1.63, "PBEsol": -1.51}, "η_in_HSE06": 0.87}, {"nucleus": "¹⁷O", "count": 2, "place_Å": "-0.89 0.90 1.49", "from_the_nearest_atom_with_the_most_spin_Å": 2.97, "neighbours": "1 Pd at 1.95 Å and 2 Ti at 1.95 to 1.97 Å", "spin_on_each_atom": {"HSE06": -0.005, "DD-PBE0": 0.018, "r²SCAN": 0.033, "PBEsol": 0.061}, "spin_in_its_sphere_in_HSE06": {"p": -0.005}, "isotropic_a_MHz": {"HSE06": 1.43, "DD-PBE0": 0.57, "r²SCAN": -0.87, "PBEsol": -0.26}, "core's_part_of_a_in_HSE06_MHz": -0.34, "axial_b_MHz": {"HSE06": 2.27, "DD-PBE0": 2.73, "r²SCAN": 3.2, "PBEsol": 3.48}, "principal_values_in_HSE06_MHz": [5.96, -2.89, 1.21], "quadrupole_coupling_eQVzz/h_MHz": {"HSE06": -7.74, "DD-PBE0": -7.03, "r²SCAN": -6.54, "PBEsol": -5.58}, "η_in_HSE06": 0.43}, {"nucleus": "¹⁷O", "count": 4, "place_Å": "-3.17 1.40 -2.96", "from_the_nearest_atom_with_the_most_spin_Å": 2.76, "neighbours": "3 Ti at 1.91 to 2.04 Å", "spin_on_each_atom": {"HSE06": 0.019, "DD-PBE0": 0.026, "r²SCAN": 0.029, "PBEsol": 0.033}, "spin_in_its_sphere_in_HSE06": {"s": 0.001, "p": 0.018}, "isotropic_a_MHz": {"HSE06": -1.51, "DD-PBE0": -1.34, "r²SCAN": -2.17, "PBEsol": -1.03}, "core's_part_of_a_in_HSE06_MHz": 1.49, "axial_b_MHz": {"HSE06": -1.89, "DD-PBE0": -2.37, "r²SCAN": -2.52, "PBEsol": -2.64}, "principal_values_in_HSE06_MHz": [-5.29, 0.4, 0.36], "axis_of_b_in_HSE06": "0.80 -0.43 0.41", "quadrupole_coupling_eQVzz/h_MHz": {"HSE06": 1.46, "DD-PBE0": 1.22, "r²SCAN": 1.1, "PBEsol": 0.9}, "η_in_HSE06": 0.81}, {"nucleus": "⁴⁷Ti", "count": 1, "place_Å": "0.00 0.00 -3.21", "from_the_nearest_atom_with_the_most_spin_Å": 2.14, "neighbours": "6 O at 1.81 to 2.14 Å", "spin_on_each_atom": {"HSE06": -0.034, "DD-PBE0": -0.033, "r²SCAN": -0.034, "PBEsol": -0.025}, "spin_in_its_sphere_in_HSE06": {"s": -0.002, "p": -0.005, "d": -0.031}, "isotropic_a_MHz": {"HSE06": 3.04, "DD-PBE0": 2.53, "r²SCAN": 3.59, "PBEsol": 1.87}, "core's_part_of_a_in_HSE06_MHz": -0.8, "axial_b_MHz": {"HSE06": -0.06, "DD-PBE0": -0.06, "r²SCAN": -0.04, "PBEsol": -0.03}, "principal_values_in_HSE06_MHz": [3.1, 3.1, 2.92], "axis_of_b_in_HSE06": "0.01 0.01 1.00", "quadrupole_coupling_eQVzz/h_MHz": {"HSE06": 20.4, "DD-PBE0": 18.9, "r²SCAN": 18.6, "PBEsol": 16.0}, "η_in_HSE06": 0.58}, {"nucleus": "⁴⁷Ti", "count": 2, "place_Å": "-2.44 2.42 -1.52", "from_the_nearest_atom_with_the_most_spin_Å": 2.18, "neighbours": "6 O at 1.82 to 2.18 Å", "spin_on_each_atom": {"HSE06": -0.017, "DD-PBE0": -0.017, "r²SCAN": -0.018, "PBEsol": -0.014}, "spin_in_its_sphere_in_HSE06": {"s": -0.001, "p": -0.002, "d": -0.015}, "isotropic_a_MHz": {"HSE06": 1.16, "DD-PBE0": 0.96, "r²SCAN": 1.48, "PBEsol": 0.76}, "core's_part_of_a_in_HSE06_MHz": -0.41, "axial_b_MHz": {"HSE06": -0.05, "DD-PBE0": -0.04, "r²SCAN": -0.06, "PBEsol": -0.03}, "principal_values_in_HSE06_MHz": [1.22, 1.19, 1.07], "quadrupole_coupling_eQVzz/h_MHz": {"HSE06": -19.0, "DD-PBE0": -17.1, "r²SCAN": -16.7, "PBEsol": -13.0}, "η_in_HSE06": 0.72}], "agreement_between_methods": {"about": "Each is against HSE06. The overlap is 1 − Σ|s − s′|/Σ(|s| + |s′|) over all atoms, and is 1 where their spins are the same. The counts and the mean are over the shells above that have a principal value of 5 MHz or more in HSE06, and the mean is of the changes' sizes, in the principal value whose axis lies nearest to that of HSE06's largest.", "DD-PBE0": {"overlap_of_the_atoms'_spins": 0.89, "shells_with_the_same_sign_of_a": "6 of 6", "same_strongest_shell": true, "mean_change_in_the_largest_principal_value_percent": 10}, "r²SCAN": {"overlap_of_the_atoms'_spins": 0.83, "shells_with_the_same_sign_of_a": "5 of 6", "same_strongest_shell": true, "mean_change_in_the_largest_principal_value_percent": 12}, "PBEsol": {"overlap_of_the_atoms'_spins": 0.67, "shells_with_the_same_sign_of_a": "5 of 6", "same_strongest_shell": true, "mean_change_in_the_largest_principal_value_percent": 22}}, "host_crystal": {"space_group": "P4_2/mnm", "primitive_cell_Å": ["0.0000 0.0000 2.9532", "4.5962 0.0000 0.0000", "0.0000 4.5962 0.0000"], "supercell_matrix": [[3, 0, 2], [-3, 2, 0], [-3, 0, 2]], "nearest_image_Å": 12.8}, "run_times": ["a rough start in PBEsol or PBEsol+U, an HSE06 relaxation, and the couplings in HSE06 and then in the three other methods, in VASP (144 atoms): 7,777 s on 16 vCPUs (AMD EPYC)."]}